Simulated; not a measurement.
{"formula": "AgAlS2", "space_group": "Pna2_1", "property": "Pockels effect", "method": {"name": "r²SCAN perturbation theory for χ⁽²⁾, the Raman tensors, the Born charges and the vibrations at Γ, in a clamped cell at 0 K and at low optical frequency", "program": "The DFT code, with our own scripts for combining those by Veithen, Gonze and Ghosez's formula", "known_error": "In our tests on ten bulk crystals with gaps over 1.5 eV in r²SCAN, a main entry was typically 16% from the measured one and 0.6 to 1.3 times it, but three or four times off against films of AlN and GaN, and other entries were rougher."}, "notes": ["r is in Voigt's notation, with x, y and z along a, b and c. Symmetry gives the entries that aren't listed, and all change sign in the inverted crystal.", "Each largest value is over all polarisations of the light and directions of the field. The field's sense, which isn't given, is the one that makes r positive, and its parts' signs follow that.", "A field E changes the refractive index n by −n³rE/2.", "The remaining notes are on the crystal's structure and ground state.", "r²SCAN puts Cu's and Ag's filled d levels too high, so such a compound's gap is typically 0.6 to 1.1 eV too narrow, and can close."], "values": {"largest_r_pm_per_V": 1.63, "largest_n3r_pm_per_V": 20.0, "largest_n3r_over_the_permittivity_along_the_field_pm_per_V": 2.6, "of_the_largest_r": {"light_polarised": "along c", "field": "along c", "electrons_part_pm_per_V": 0.65, "ions_part_pm_per_V": 0.98, "clamped_permittivity_along_the_field": 7.69, "vibrations_that_give_most": [{"frequency_cm-1": 234, "part_pm_per_V": 0.59, "kinetic_energy": "78% on S and 16% on Al"}, {"frequency_cm-1": 110, "part_pm_per_V": 0.29, "kinetic_energy": "36% on Ag, 33% on S and 31% on Al"}]}, "r_pm_per_V": {"r33": 1.63, "r42": -0.91, "r23": -0.88, "r51": -0.86, "r13": -0.77}, "electrons_parts_pm_per_V": {"r33": 0.65, "r42": -0.25, "r23": -0.26, "r51": -0.19, "r13": -0.2}, "ions_parts_pm_per_V": {"r33": 0.98, "r42": -0.65, "r23": -0.62, "r51": -0.67, "r13": -0.57}, "refractive_indices_for_light_polarised": {"along a": 2.255, "along b": 2.293, "along c": 2.308}}, "measured": ["Measured on AgAlS2 (chalcopyrite, I-42d): refractive index 2.3."], "structure": {"cell": {"a": 6.596, "b": 8.007, "c": 6.456}, "sites": [["Ag", "4a", 0.0853, 0.1262, 0], ["Al", "4a", 0.0702, 0.6255, 0.008], ["S", "4a", 0.0564, 0.6054, 0.6584], ["S", "4a", 0.1012, 0.1437, 0.6075]], "relaxed_in": "r²SCAN", "starting_structure": "a guess, made by putting other elements into another crystal's structure, and relaxing or resizing it with learned potentials"}, "ground_state": {"method": "r²SCAN", "program": "dft", "energy_above_hull_meV_per_atom": 0, "magnetic_order": "none"}, "notes_on_the_results": {"notes": ["The electrons' response keeps r²SCAN's own gap, which is about 2.7 eV on its k-mesh, though a mesh can miss the band edges. The cell is clamped, as above its acoustic resonances, so the part that a piezoelectric strain adds is left out.", "The product n³r is largest for about the same light and field as r.", "The ratio of n³r to the clamped permittivity along the field is largest for about the same light and field as r."]}, "run_times": {"this_property": ["r²SCAN DFPT Raman tensors and χ⁽²⁾ with their ground state (16 atoms, 48 k-points, 180-point k-mesh for the density and further k-points of its own for the field's response): 2.2 min on 16 vCPUs (AMD EPYC).", "r²SCAN DFPT Γ-point phonons, permittivity and Born charges with their ground state (16 atoms, 48 k-points, further k-points of its own for the field's response): 67 s on 16 vCPUs (AMD EPYC).", "Together these used 53 vCPU-minutes."]}}